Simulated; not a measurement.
{"step": "CH3CHNCH3* → CH3CNCH3* + H*", "face": "η₂-CuAl(001)", "about": "Part of a network of reactions for the thermal atomic layer deposition of CuAl on itself. The slab was cut from the crystal at rev-vdW-DF2's lattice (a = 12.064, b = 4.085, c = 6.914 Å), and is 11.3 Å thick, with its lowest 70% of atoms held and Al and Cu outermost. That cell is monoclinic, with β = 124.9°. In rev-vdW-DF2 it had the lowest surface energy of 43 endings of 6 low-index faces that aren't polar, each in its smallest cell, at chemical potentials midway between those of the film's equilibria with its two neighbouring solids. In rev-vdW-DF2's tests of this slab with Cl, CO and an adatom, a finer k-mesh than the energies' moved an energy of adsorption by up to 0.02 eV (1.6%), a wider cell (where the site was the same) by 0.01 eV (1.1%), and more held layers by 0.05 eV (3.6%), where the percentages are of those energies' mean size. The film is taken to be this form of the crystal, though it may grow in another, or be amorphous.", "method": "Plane-wave PAW DFT in our DFT code. rev-vdW-DF2 made the structures and vibrations, from starts that learned potentials proposed, and r²SCAN+rVV10, optB88-vdW and RPBE are single points on those structures. optB88-vdW is close kin to rev-vdW-DF2, so their agreement shows little, and RPBE has no dispersion, so it binds large fragments too weakly. A star marks what is adsorbed. Each fragment is alone in its cell on a clean face, where a film that grows is crowded and rough. Energies are electronic, with no zero-point energy unless they say so. The slab is Al60Cu55, with its lowest 80 atoms held, in a cell of 1.23 nm² by 27.5 Å, with a dipole correction. Its k-mesh is 2×2 shifted for structures and 3×3 shifted for energies, which are extrapolated from a Gaussian smearing of 0.2 eV. Each energy had a search for lower electronic states. rev-vdW-DF2's also tested for a magnet, and the other methods have spin only where it found one. Wavenumbers are with the slab held still, so by the reduced mass the stretch of a bond to one of its atoms is too low, by up to about half where that atom is much the lighter. Reactants and products are each at their lowest found, and apart, from runs that aren't among those timed here. Free molecules and solids were relaxed in rev-vdW-DF2 too, in cells and meshes of their own, and each method has one cutoff for them and the slab. Atoms count as bonded within 1.22 times the sum of their covalent radii plus 0.1 Å, and hollows of different stacking aren't told apart.", "search": "The learned potential PET-MAD began 18 scans and 40 guesses with the bonds half made, and refined the lowest, which it also tried at 24 other places. Another learned potential climbed from 32 copies of the lowest tops. DFT tried 2 of the lowest paths, and a lower one may exist. Moves between sites and conformers are taken to be faster than the step. One calculator jumped between all these structures, which is the likely cause of any warning on its trajectory's energy.", "known_errors": ["Against 15 barriers of small molecules on Ru, Rh, Ir and NiAl, derived from measurements (three are those of functionals that match molecular beams, one of them RPBE), the mean absolute error was 0.41 eV (46% of the mean size) in rev-vdW-DF2, 0.50 (55%) in r²SCAN+rVV10, 0.35 (39%) in optB88-vdW and 0.16 (18%) in RPBE. On average rev-vdW-DF2 put the 7 from the gas 0.56 eV (77%) too low, the 5 splittings on the surface 0.29 eV (31%) too low and the 3 recombinations 0.28 eV (22%) too high. In rev-vdW-DF2, 29 differences between them of over 0.2 eV (0.87 on average) were 58% off, and 86% had the right sign. So rev-vdW-DF2 missed our pass mark (0.2 eV and 25%, with differences under 50% off and 85% right in sign). RPBE met it. Trends between faces are barely tested. No measured case had a halogen, a precursor or a large ligand, or was on Mo or a silicide.", "A random 162 steps were searched again on PET-MAD alone, about three times as hard and from another seed. In rev-vdW-DF2 its top was over 0.1 eV lower (about 14% of a typical barrier) in 24, and that much higher in 11. Only 10 of the lower ones were converged saddles that lead to the products, and those were at most 0.5 eV lower.", "As a test of the program alone, VASP made r²SCAN+rVV10 single points on the same structures for 1099 steps of smaller fragments without spin. Its barriers differed from our DFT code's by a mean 0.004 eV (0.6% of their mean size), and by at most 0.03."], "outcome": "The top is a saddle that was converged on DFT's forces, with a negative curvature along its mode. DFT relaxations from its two sides gave the structures before and after it. Those could stop at 0.05 eV/Å, so either may be a shelf and no true minimum.", "top_above_the_reactants_eV": {"rev-vdW-DF2": 0.5, "r²SCAN+rVV10": 0.49, "optB88-vdW": 0.51, "RPBE": 0.42, "range": "0.09 eV, 19% of their mean size (0.02 eV without RPBE)"}, "top_above_the_free_molecule_eV": {"rev-vdW-DF2": -1.31, "r²SCAN+rVV10": -1.31, "optB88-vdW": -1.46, "RPBE": -0.37, "range": "1.09 eV, 98% of their mean size (0.15 eV without RPBE)", "signs": "agree"}, "reaction_energy_eV": {"rev-vdW-DF2": 0.15, "r²SCAN+rVV10": 0.1, "optB88-vdW": 0.11, "RPBE": -0.02, "range": "0.17 eV, of values near zero (0.05 eV without RPBE)", "signs": "too near zero to tell"}, "rates": {"about": "By transition-state theory, at kT/h over the highest in free energy of the top and the two sides, with no tunnelling, diffusion or count of equivalent paths. Where two fragments meet, a constant is per site, and is to be multiplied by both coverages. The adsorbate's atoms vibrate harmonically on a rigid slab, with imaginary modes and those under 50 cm⁻¹ raised to that, which understates the entropy of what is loosely bound.", "°C": [200, 300, 400], "forward": {"rev-vdW-DF2_zero_point_change_to_the_top_eV": -0.16, "rev-vdW-DF2_prefactor_over_the_top_at_300_°C_per_s": "1.3e+13", "log10_rate_constant_per_s": {"rev-vdW-DF2": [9.4, 10.1, 10.6], "r²SCAN+rVV10": [9.5, 10.2, 10.7], "optB88-vdW": [9.3, 10.1, 10.6], "RPBE": [10.3, 10.8, 11.2], "range": [1.0, 0.7, 0.6], "range_without_RPBE": [0.2, 0.1, 0.1]}}, "backward": {"rev-vdW-DF2_zero_point_change_to_the_top_eV": -0.03, "rev-vdW-DF2_prefactor_over_the_top_at_300_°C_per_s": "1.4e+12", "log10_rate_constant_per_s": {"rev-vdW-DF2": [8.7, 9.3, 9.7], "r²SCAN+rVV10": [8.3, 9.0, 9.4], "optB88-vdW": [8.2, 8.9, 9.3], "RPBE": [7.7, 8.5, 9.0], "range": [1.0, 0.8, 0.7], "range_without_RPBE": [0.5, 0.4, 0.4]}}, "from_the_gas": {"about": "Of an ideal gas that is trapped at every collision, and then either leaves or takes this step, on 15 sites a nm².", "collisions_per_site_and_s_at_10_Pa": [11000.0, 9700.0, 9000.0], "log10_chance_per_collision": {"rev-vdW-DF2": [0.0, 0.0, 0.0], "r²SCAN+rVV10": [0.0, 0.0, 0.0], "optB88-vdW": [0.0, 0.0, 0.0], "RPBE": [-0.6, -1.2, -1.7], "range": [0.6, 1.2, 1.7], "range_without_RPBE": [0.0, 0.0, 0.0]}}}, "in_rev-vdW-DF2": {"apart": {"CH3CHNCH3*": "C to 1 Al; N to 2 Al", "CH3CNCH3*": "C to 1 Al; N to 1 Al", "H*": "H to 1 Al"}, "along_the_path": {"before": {"eV_against_the_top_on_the_structures_mesh": -0.25, "parting_C5–H6_Å": 1.12, "bonded": "C to 1 Al; N to 1 Al"}, "top": {"eV_against_the_top_on_the_structures_mesh": 0.0, "parting_C5–H6_Å": 1.58, "bonded": "C to 1 Al; H to 1 Al; N to 1 Al"}, "after": {"eV_against_the_top_on_the_structures_mesh": -0.35, "parting_C5–H6_Å": 2.96, "bonded": "C to 1 Al; H to 1 Al; N to 1 Al"}}, "at_the_top": {"bonds_to_the_slab_Å": {"C5–Al(s)": [2.06], "H6–Al(s)": [1.76], "N7–Al(s)": [1.92]}, "own_bonds_Å": {"C1–C5": 1.51, "C5–N7": 1.35, "N7–C8": 1.47}, "bader_charge_e": -1.51, "bader_charges_e": {"C1": 0.02, "C5": -0.05, "N7": -1.36, "C8": 0.31}, "work_function_eV": {"clean": 4.09, "with_it": 3.81}, "largest_move_of_a_slab_atom_Å": 0.46, "wavenumbers_cm-1": "701i 83 137 146 194 229 253 265 287 355 501 634 830 895 955 1020 1070 1070 1159 1197 1339 1365 1401 1420 1430 1436 1456 2899 2912 2965 2978 2996 3007", "structure_Å": "C1 0.00 0.00 3.16; H2 -0.57 -0.55 3.93; H3 1.01 0.19 3.57; H4 -0.49 0.97 3.00; C5 0.13 -0.75 1.85; H6 -1.41 -0.76 1.52; N7 0.59 -2.02 1.87; C8 0.51 -2.80 3.11; H9 0.91 -3.81 2.94; H10 -0.54 -2.91 3.45; H11 1.08 -2.33 3.92; Al(s) 0.56 0.34 0.15; Al(s) -2.55 -1.08 0.21; Al(s) 0.82 -3.00 0.23"}}, "notes": ["No barrier was sought between the gas and its adsorbed state."], "run_times": ["a search for a fragment's poses with the learned potential PET-MAD (126 atoms): 919 s on 16 vCPUs (AMD EPYC).", "a search for a step's saddles with the learned potential PET-MAD (126 atoms): 1,455 s on 16 vCPUs (Intel Xeon).", "rev-vdW-DF2 search for a saddle and its ends in our DFT code, with the learned potential PET-MAD choosing the steps (126 atoms): 2,036 s on 16 vCPUs (Intel Xeon).", "rev-vdW-DF2 relaxation of a slab in our DFT code (115 atoms): 109 s on 16 vCPUs (Intel Xeon).", "rev-vdW-DF2 single point on a slab in our DFT code, with a search for lower electronic states, 3 runs (115 to 126 atoms): 61 to 1,131 s each on 16 vCPUs (Intel Xeon).", "r²SCAN+rVV10 single point on a slab in our DFT code, with a search for lower electronic states, 2 runs (115 to 126 atoms): 171 to 462 s each on 16 vCPUs (AMD EPYC, Intel Xeon).", "optB88-vdW single point on a slab in our DFT code, with a search for lower electronic states, 2 runs (115 to 126 atoms): 123 to 266 s each on 16 vCPUs (Intel Xeon).", "RPBE single point on a slab in our DFT code, with a search for lower electronic states, 2 runs (115 to 126 atoms): 43 to 56 s each on 16 vCPUs (AMD EPYC).", "searches for saddles and their ends with a learned potential, and not DFT (126 atoms): 11 s on one shared H100.", "rev-vdW-DF2 force constants of an adsorbate by finite differences in our DFT code, 2 runs (126 atoms): 2,327 to 2,437 s each on 16 vCPUs (Intel Xeon)."]}